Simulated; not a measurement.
{"formula": "Na2LiAlF6", "space_group": "P2_1/c", "property": "lattice thermal conductivity", "of": {"temperature_K": 300}, "method": {"name": "the phonons' Boltzmann equation with three-phonon, four-phonon and isotope scattering, and wave-like tunnelling between branches, on forces from r²SCAN", "program": "The DFT code, phono3py 4.13 and FourPhonon 1.3, with our own scripts for the force constants", "known_error": "In our test of r²SCAN near 300 K on 7 crystals with such strongly damped phonons, it was typically a factor of 1.4 from the measured value, and mostly too low."}, "notes": ["The conductivity is a mean over directions, for the perfect lattice as it is at 0 K, whether or not that survives to this temperature.", "The force constants were fitted to the forces in 70 randomly displaced supercells, with Born charges found by perturbation theory with r²SCAN.", "The strongest bonds set the cubic forces' share, which says little of a loosely held atom.", "The carriers' medians are weighted by the heat that each mode carries, and that of the free path needn't be the product of the other two. These medians follow whichever modes still carry the heat, so more scattering can raise them.", "Branches are counted from the lowest at each wavevector.", "The phonons' mesh has 315 wavevectors, and a listed mode's share of the heat is that of all its equivalent wavevectors together. The modes nearest Γ also stand for the longer waves that the mesh misses, so their shares, and those of the lowest frequencies, depend on the mesh. The four-phonon rates are sampled at random, so the lifetime and share of a mode that is scattered mostly that way can be far off.", "Tunnelling between branches is in the conductivity, and is left out of the shares of the heat and of the medians.", "An element's sites are numbered in the order in which the structure lists them.", "Wavevectors q are in the reciprocal axes of the conventional cell.", "The remaining notes are on the crystal's structure and ground state.", "The gap of a halide in r²SCAN is typically 25 to 35% too narrow, by our tests."], "caution": "Some of these results are doubtful; see the notes after them.", "values": {"conductivity_W_per_m_K": 2.3, "conductivity_by_axis_W_per_m_K": {"a": 2.2, "b": 2.1, "c": 2.3}, "principal_conductivities_W_per_m_K": [2.1, 2.2, 2.5], "isotopically_pure_conductivity_W_per_m_K": 2.3, "conductivity_in_100_nm_grains_W_per_m_K": 2.0, "conductivity_by_axis_within_one_100_nm_grain_W_per_m_K": {"a": 1.9, "b": 1.9, "c": 2.0}, "frequency_below_which_heat_is_carried_in_100_nm_grains_cm-1": {"50%": 71, "90%": 362}, "percent_of_heat_by_the_lowest_three_branches_in_100_nm_grains": 70, "lattice_thermal_diffusivity_mm2_per_s": 0.69, "isochoric_heat_capacity_MJ_per_m3_K": 3.28, "heat_carriers": {"median_free_path_nm": 12, "median_speed_km_per_s": 3.2, "median_lifetime_ps": 3.3, "percent_of_heat_capacity_that_carries_half_the_heat": 0.6}, "frequency_below_which_heat_is_carried_cm-1": {"50%": 67, "90%": 303}, "percent_of_heat_by_frequency_cm-1": {"0 to 50": 27, "50 to 100": 49, "100 to 150": 8, "150 to 200": 4, "200 to 250": 1, "250 to 300": 1, "300 to 350": 1, "350 to 400": 2, "400 to 450": 1, "450 to 500": 0, "over 500": 5}, "percent_of_heat_by_branch": {"1": 22, "2": 28, "3": 24, "4": 3, "5": 1, "6": 1, "7 to 60": 21}, "modes_that_carry_the_most_heat": [{"branch": 3, "at": "q = (1/9, 0, 0)", "equivalent_wavevectors": 2, "frequency_cm-1": 54, "speed_km_per_s": 6.0, "lifetime_ps": 8.0, "percent_of_heat": 3.9}, {"branch": 3, "at": "q = (1/9, 0, −1/5)", "equivalent_wavevectors": 2, "frequency_cm-1": 49, "speed_km_per_s": 5.9, "lifetime_ps": 7.7, "percent_of_heat": 3.3}, {"branch": 3, "at": "q = (0, 1/7, 0)", "equivalent_wavevectors": 2, "frequency_cm-1": 52, "speed_km_per_s": 5.5, "lifetime_ps": 6.8, "percent_of_heat": 3.2}, {"branch": 2, "at": "q = (0, 1/7, 0)", "equivalent_wavevectors": 2, "frequency_cm-1": 35, "speed_km_per_s": 3.9, "lifetime_ps": 12, "percent_of_heat": 2.7}, {"branch": 3, "at": "q = (0, 1/7, 1/5)", "equivalent_wavevectors": 4, "frequency_cm-1": 78, "speed_km_per_s": 5.7, "lifetime_ps": 3.4, "percent_of_heat": 2.6}, {"branch": 2, "at": "q = (1/9, 1/7, 0)", "equivalent_wavevectors": 4, "frequency_cm-1": 43, "speed_km_per_s": 3.4, "lifetime_ps": 8.3, "percent_of_heat": 2.3}, {"branch": 3, "at": "q = (0, 0, 1/5)", "equivalent_wavevectors": 2, "frequency_cm-1": 52, "speed_km_per_s": 5.6, "lifetime_ps": 5.5, "percent_of_heat": 2.3}, {"branch": 3, "at": "q = (1/9, 1/7, 0)", "equivalent_wavevectors": 4, "frequency_cm-1": 73, "speed_km_per_s": 5.4, "lifetime_ps": 3.3, "percent_of_heat": 2.3}], "heat_capacity_weighted_anharmonic_linewidth_percent_of_frequency": 5.3, "cubic_forces_at_classical_thermal_displacements_percent_of_harmonic": 18, "four_phonon_percent_of_heat_carrying_phonons_scattering": 17, "tunnelling_percent_of_conductivity": 26}, "structure": {"cell": {"a": 5.222, "b": 5.338, "c": 9.063, "beta": 125.05}, "sites": [["Na", "4e", 0.239, 0.0468, 0.7497], ["Li", "2a", 0, 0, 0], ["Al", "2d", 0.5, 0, 0.5], ["F", "4e", 0.1816, 0.1935, 0.4605], ["F", "4e", 0.2674, 0.7225, 0.457], ["F", "4e", 0.3432, 0.0217, 0.2636]], "relaxed_in": "r²SCAN", "starting_structure": "a measured one from the Crystallography Open Database"}, "ground_state": {"method": "r²SCAN", "program": "dft", "energy_above_hull_meV_per_atom": 0, "magnetic_order": "none"}, "notes_on_the_results": {"notes": ["The direction of the lowest principal value lies along b.", "The conductivity would be 19% higher without four-phonon scattering, and unchanged in the relaxation-time approximation.", "Our own correction for the longest sound waves, which phono3py's mesh samples poorly, gives 13% of the conductivity.", "The grains' walls are taken to scatter every phonon. The conductivity in grains includes 0.59 W/(m K) of tunnelling, which was calculated again with the walls' scattering added to the modes' widths. The values by axis within one grain include tunnelling.", "Tunnelling isn't calculated again for the mean values without four-phonon scattering and with one isotope of each element, but is held at 0.59 W/(m K).", "By the fitted force constants, the lowest optical mode at Γ is 96 cm⁻¹, with 93% of its kinetic energy on F (37% on F2 and 36% on F1); and the lowest mode of the waves that double the cell, at q = (0, 0, 1/2), is 74 cm⁻¹, moving the atoms mostly along a, with 59% of its kinetic energy on F (23% on F1 and 21% on F2), 25% on Na and 14% on Al. A mode can be low because its atoms are heavy, so these shares needn't show which atom is held most loosely.", "At 300 K its phonons are strongly damped. Heat then also shifts their frequencies, which is left out, and can change the value by a third or more.", "A separate calculation of its harmonic spectrum, by frozen waves, found no imaginary mode at its own wavevectors.", "The remaining notes are on the crystal's structure and ground state.", "Learned potentials relaxed some other structures of this formula and put them higher, and DFT didn't calculate them, so one may still be lower."]}, "run_times": {"this_property": ["Drawing of randomly displaced supercells: 2 s on 4 vCPUs (AMD EPYC).", "r²SCAN single point, 70 runs: from 6 s (60 atoms, 12 k-points) to 15 s (100 atoms, 2×2×2 k-mesh) on 16 vCPUs (AMD EPYC), summing to 11 min.", "r²SCAN single point, 4 runs (60 atoms, 6 k-points): 16 to 18 s each on 4 vCPUs (AMD EPYC), summing to 69 s.", "r²SCAN DFPT permittivity and Born charges with their ground state (20 atoms, 48 k-points, further k-points of its own for the field's response): 15 s on 16 vCPUs (AMD EPYC).", "phono3py and FourPhonon, phonon Boltzmann transport with three-phonon scattering and randomly sampled four-phonon processes, after a fit of force constants to given forces (20 atoms, 315 three-phonon q-points): 5.3 min on 16 vCPUs (AMD EPYC).", "Together these used 4.5 vCPU-hours."]}}